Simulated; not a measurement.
{"formula": "GdCu3Fe4O12", "space_group": "Im-3", "property": "lattice thermal conductivity", "of": {"temperature_K": 300}, "method": {"name": "the phonons' Boltzmann equation with three-phonon, four-phonon and isotope scattering but none by spins, and wave-like tunnelling between branches, on forces from r²SCAN+U", "program": "The DFT code, phono3py 4.13 and FourPhonon 1.3, with our own scripts for the force constants and the isotopes' scattering", "known_error": "In our test of r²SCAN near 300 K on 44 crystals that are bonded in three dimensions, it lay typically 13% above single crystals' measured values and 50% above polycrystals', and one in ten was off by a factor of 2. None of those was a metal or a magnet, or held hydrogen. Our tests used an earlier version of our scripts."}, "notes": ["The conductivity is a mean over directions, for the perfect lattice as it is at 0 K, whether or not that survives to this temperature.", "The force constants were fitted to the forces in 26 randomly displaced supercells, with Born charges found by perturbation theory with PBEsol+U, on the crystal as relaxed in that, with a U of 3.5 eV on Fe.", "The strongest bonds set the cubic forces' share, which says little of a loosely held atom.", "The carriers' medians are weighted by the heat that each mode carries, and that of the free path needn't be the product of the other two. These medians follow whichever modes still carry the heat, so more scattering can raise them.", "Branches are counted from the lowest at each wavevector.", "The phonons' mesh has 343 wavevectors, and a listed mode's share of the heat is that of all its equivalent wavevectors together. The modes nearest Γ also stand for the longer waves that the mesh misses, so their shares, and those of the lowest frequencies, depend on the mesh.", "Tunnelling between branches is in the conductivity, and is left out of the shares of the heat and of the medians.", "The heat capacity and the diffusivity too are the vibrations' alone.", "Wavevectors q are in the reciprocal axes of the conventional cell.", "The remaining notes are on the crystal's structure and ground state.", "The measured crystal that matches it was made under high pressure, and may be only metastable at normal pressure.", "r²SCAN binds monovalent Cu in oxides too weakly against divalent Cu and the metal, by about 0.1 eV for each Cu atom in our test against measurement. So it makes Cu₂O unstable against CuO and Cu, though the real one is stable.", "In our tests on oxides, the gap in r²SCAN with a U missed measured ones by 0.5 eV on average, and was about as often too wide as too narrow.", "r²SCAN+U can choose the wrong magnetic order, or give one to a crystal that really has none."], "structure": {"cell": {"a": 7.379}, "sites": [["Gd", "2a", 0, 0, 0], ["Cu", "6b", 0, 0.5, 0.5], ["Fe", "8c", 0.25, 0.25, 0.25], ["O", "24g", 0, 0.1654, 0.3096]], "relaxed_in": "r²SCAN+U (U = 2.5 eV on Fe)", "starting_structure": "a measured one from the Crystallography Open Database"}, "values": {"conductivity_W_per_m_K": null, "isotopically_pure_conductivity_W_per_m_K": null, "conductivity_in_100_nm_grains_W_per_m_K": 3.7, "frequency_below_which_heat_is_carried_in_100_nm_grains_cm-1": {"50%": 116, "90%": 300}, "percent_of_heat_by_the_lowest_three_branches_in_100_nm_grains": 46, "lattice_thermal_diffusivity_mm2_per_s": null, "isochoric_heat_capacity_MJ_per_m3_K": 3.16, "heat_carriers": null, "frequency_below_which_heat_is_carried_cm-1": {"50%": 60, "90%": 242}, "percent_of_heat_by_frequency_cm-1": {"0 to 50": 33, "50 to 100": 33, "100 to 150": 12, "150 to 200": 7, "200 to 250": 5, "250 to 300": 3, "300 to 350": 1, "350 to 400": 1, "over 400": 4}, "percent_of_heat_by_branch": {"1": 15, "2": 40, "3": 11, "4": 3, "5": 3, "6": 6, "7 to 60": 22}, "modes_that_carry_the_most_heat": [{"branch": 2, "at": "q = (1/7, 1/7, 0)", "equivalent_wavevectors": 12, "frequency_cm-1": 36, "speed_km_per_s": 3.9, "lifetime_ps": 75, "percent_of_heat": 27.6}, {"branch": 3, "at": "q = (1/7, 1/7, 0)", "equivalent_wavevectors": 12, "frequency_cm-1": 65, "speed_km_per_s": 6.2, "lifetime_ps": 11, "percent_of_heat": 10.0}, {"branch": 1, "at": "q = (1/7, 1/7, 0)", "equivalent_wavevectors": 12, "frequency_cm-1": 35, "speed_km_per_s": 3.5, "lifetime_ps": 20, "percent_of_heat": 5.8}, {"branch": 1, "at": "q = (2/7, 0, 0)", "equivalent_wavevectors": 6, "frequency_cm-1": 51, "speed_km_per_s": 3.7, "lifetime_ps": 39, "percent_of_heat": 5.5}, {"branch": 2, "at": "q = (2/7, 1/7, 1/7)", "equivalent_wavevectors": 24, "frequency_cm-1": 60, "speed_km_per_s": 3.2, "lifetime_ps": 11, "percent_of_heat": 4.1}, {"branch": 2, "at": "q = (2/7, 0, 0)", "equivalent_wavevectors": 6, "frequency_cm-1": 51, "speed_km_per_s": 3.7, "lifetime_ps": 30, "percent_of_heat": 4.1}, {"branch": 1, "at": "q = (2/7, 1/7, 1/7)", "equivalent_wavevectors": 24, "frequency_cm-1": 57, "speed_km_per_s": 2.7, "lifetime_ps": 6.9, "percent_of_heat": 1.8}, {"branch": 6, "at": "q = (2/7, 1/7, 1/7)", "equivalent_wavevectors": 24, "frequency_cm-1": 123, "speed_km_per_s": 5.6, "lifetime_ps": 1.6, "percent_of_heat": 1.8}], "heat_capacity_weighted_anharmonic_linewidth_percent_of_frequency": 2.1, "cubic_forces_at_classical_thermal_displacements_percent_of_harmonic": 14, "four_phonon_percent_of_heat_carrying_phonons_scattering": null, "tunnelling_percent_of_conductivity": null}, "ground_state": {"method": "r²SCAN+U", "program": "dft", "energy_above_hull_meV_per_atom": 13, "magnetic_order": "antiferromagnetic", "kind_of_order_is_decided_in_this_method": false}, "notes_on_the_results": {"notes": ["The isotopes' scattering is by Tamura's formula, with each atom's density of modes from our own sum over 16,666 wavevectors, in place of phono3py's widths.", "The forces are those of the antiferromagnetic state that was calculated, at 0 K. Its spins then have less symmetry than the crystal, so the fit averages the force constants over their domains, and misses the harmonic forces by 1.0%. Heat that the spins carry is left out, and so is their scattering of phonons. That scattering would lower the lattice's part, above all where the spins are disordered. In our test at 300 K, MnF₂, MnO and MnTe, and NiO and Fe₂O₃ with a U, came out at 0.7 to 1.4 times their measured conductivities, but Cr₂O₃ at 3.4 times.", "The bulk crystal's conductivity isn't settled, since in the relaxation-time approximation it changes by 15% between a coarser mesh of phonons and this one. That goes for the figures that rest on it too, and the value in grains and the shares of the heat are only rough.", "The conductivity would be 11% higher without four-phonon scattering, and unchanged in the relaxation-time approximation.", "Our own correction for the longest sound waves, which phono3py's mesh samples poorly, gives 19% of the conductivity.", "The grains' walls are taken to scatter every phonon. The conductivity in grains includes 0.55 W/(m K) of tunnelling, which was calculated again with the walls' scattering added to the modes' widths.", "Tunnelling isn't calculated again for the mean values without four-phonon scattering and with one isotope of each element, but is held at 0.54 W/(m K).", "By the fitted force constants, the lowest optical mode at Γ is 81 cm⁻¹, with 66% of its kinetic energy on Gd, 15% on Fe and 10% on Cu; and the lowest mode of the waves that double the cell, at N, is 70 cm⁻¹, moving the atoms mostly across the wavevector, with 85% of its kinetic energy on Gd and 11% on Fe. A mode can be low because its atoms are heavy, so these shares needn't show which atom is held most loosely.", "A separate calculation of its harmonic spectrum, by frozen waves, found no imaginary mode at its own wavevectors."]}, "run_times": {"this_property": ["Drawing of randomly displaced supercells: 3 s on 4 vCPUs (Intel Xeon).", "r²SCAN+U single point, 30 runs (spin-polarised): from 70 s (160 atoms, 4 k-points) to 8.4 min (200 atoms, 12 k-points) on 16 vCPUs (AMD EPYC), summing to 82 min.", "PBEsol+U single point (40 atoms, 3×3×3 k-mesh, spin-polarised): 17 s on 4 vCPUs (AMD EPYC).", "PBEsol+U single point, 2 runs (40 atoms, spin-polarised): 17 s (5×5×5 k-mesh) and 21 s (128 k-points) on 16 vCPUs (AMD EPYC).", "PBEsol+U relaxation (40 atoms, 54 k-points, spin-polarised, 5 steps): 22 s on 16 vCPUs (AMD EPYC).", "PBEsol+U single point with band energies, 2 runs (40 atoms, 5×5×5 k-mesh, spin-polarised): 21 s (bands at 12 k-points) and 32 s (bands at 32 k-points) on 16 vCPUs (AMD EPYC).", "PBEsol+U DFPT permittivity and Born charges with their ground state (40 atoms, 5×5×5 k-mesh, further k-points of its own for the field's response, spin-polarised): 2.0 min on 16 vCPUs (AMD EPYC).", "phono3py and FourPhonon, phonon Boltzmann transport with three-phonon scattering and randomly sampled four-phonon processes, after a fit of force constants to given forces (20 atoms, 343 three-phonon q-points): 2.2 min on 16 vCPUs (AMD EPYC).", "Together these used 24 vCPU-hours."]}}